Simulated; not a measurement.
{"formula": "Rb3Ca2UTe6", "space_group": "C2/m", "property": "altermagnetism and spin splitting", "method": {"name": "r²SCAN+rVV10", "program": "dft", "known_error": "Its classing of a given order agreed with a second analysis for all 137 antiferromagnets in our tests, so it is as sure as the calculated order and structure."}, "notes": ["These values belong to the calculated collinear order, which may well not be the real one, and another order would have others.", "The values leave out spin–orbit coupling.", "The remaining notes are on the crystal's structure and ground state.", "A partly filled 5f shell has several states in r²SCAN, and a calculation can end in one that is up to 0.1 eV per atom above the lowest, with another gap and another ranking of the magnetic orders.", "The moments on uranium are the spins alone, without the orbital moment, which opposes the spin and is usually as large or larger. The real moments on uranium, and their order, may be quite different, or they may vanish.", "With moments on an open 5f shell, the gap in r²SCAN+rVV10 was typically one to two thirds of HSE06's in our tests, both without spin–orbit coupling, which may narrow them.", "With spin–orbit coupling a gap in r²SCAN+rVV10 is usually too narrow, so it needn't be nearer the real one than the gap without.", "r²SCAN+rVV10 can choose the wrong magnetic order, or give one to a crystal that really has none."], "caution": "The crystal's structure or ground state is in some doubt; see the notes after the results.", "values": {"is_altermagnet": false, "largest_spin_moment_within_a_sphere_μB": 1.7}, "structure": {"cell": {"a": 7.891, "b": 13.655, "c": 8.795, "beta": 107.34}, "sites": [["Rb", "2a", 0, 0, 0], ["Rb", "4g", 0, 0.327, 0], ["Ca", "4h", 0, 0.1658, 0.5], ["U", "2d", 0, 0.5, 0.5], ["Te", "4i", 0.253, 0, 0.7041], ["Te", "8j", 0.2252, 0.3417, 0.7013]], "relaxed_in": "r²SCAN+rVV10", "starting_structure": "a calculated one from the Alexandria database"}, "ground_state": {"method": "r²SCAN+rVV10", "program": "dft", "energy_above_hull_meV_per_atom": 0, "magnetic_order": "antiferromagnetic"}, "notes_on_the_results": {"notes": ["In the calculated order, spins are opposed in 2/3 of the U–U pairs at 7.89 Å and in all at 8.80 Å. The real crystal's pattern can be another.", "It isn't an altermagnet, since a translation takes one spin's atoms to the other's, which makes the two spins' bands the same at every k-point. None of the orders that were searched is one.", "The remaining notes are on the crystal's structure and ground state.", "The ground state's band edges weren't searched for again with spin–orbit coupling, so its gap with that may be too wide."]}}